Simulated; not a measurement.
{"formula": "Au2Sn", "space_group": "Pnma", "property": "relaxed structure and formation energy", "method": {"name": "r²SCAN", "program": "dft", "known_error": "On alloys and other crystals with few anions or none in our tests, it missed measured formation enthalpies by 0.05 eV per atom and volumes by 1.5% on average. Its competing phases and elements may have used any of our builds. Put on one zero, their energies agreed within 0.13 meV per atom in nine of ten, but about one magnetic run in fifty ended in another state."}, "notes": ["The values with spin–orbit coupling rest on a further run, with no atom moved. All the others leave it out.", "The hull is built from a list of measured and predicted phases of these elements, in the same method. Most of those were relaxed by a learned potential and then loosely by DFT, which in a few left the potential's cell as it was.", "In our tests the cohesive energies of 22 transition metals missed by 0.4 eV per atom on average, and a compound carries its elements' errors in proportion.", "The states at the Fermi level are averaged over about 0.1 eV.", "A label such as Au1 counts that element's sites, in the structure's order.", "The formation energy is relative to fcc Au and grey Sn.", "r²SCAN puts grey tin, the reference for Sn, about 0.1 eV per atom too far below white tin, the metal (against the real difference in Mehl et al., arXiv:2010.07168). So a metal's formation energy can be about 0.1 eV too high for each Sn atom, as our fit to measured intermetallics also finds, with a wide scatter. That changes its energy above the hull only where elemental Sn is a competing phase."], "values": {"formation_energy_eV_per_atom": -0.068, "energy_above_hull_meV_per_atom": 19, "cohesive_energy_eV_per_atom": 3.44, "band_gap_eV": 0.0, "states_at_fermi_level_per_eV_per_atom": 0.33, "unenhanced_sommerfeld_coefficient_mJ_per_K2_per_mol_of_atoms": 0.77, "density_g_per_cm3": 13.64, "volume_Å3_per_atom": 20.8, "magnetic_order": "none", "formation_energy_with_spin_orbit_eV_per_atom": -0.065, "band_gap_with_spin_orbit_eV": 0.0, "states_at_fermi_level_with_spin_orbit_per_eV_per_atom": 0.33, "dimensions_of_bonding": 3, "is_polar": false, "nearest_neighbours_Å": {"Au–Sn": 2.79, "Au–Au": 2.84}, "neighbours": {"Au1": "6 Au (2 at 2.84, 2 at 2.88 and 2 at 2.93 Å) and 4 Sn (2 at 2.91 and 2 at 3.46 Å)", "Au2": "4 Sn (1 at 2.79, 2 at 2.83 and 1 at 2.89 Å) and 4 Au (2 at 2.88 and 2 at 2.93 Å)", "Sn": "8 Au (6 at 2.79 to 2.91 and 2 at 3.46 Å)"}, "shortest_distances_of_other_pairs_Å": {"Sn–Sn": 3.67}, "lowest_mixture_of_other_formulas": [{"formula": "AuSn", "space_group": "P6_3/mmc", "share_of_atoms": 0.667, "formation_energy_eV_per_atom": -0.13, "structure_is_from": "the Materials Project"}, {"formula": "Au", "share_of_atoms": 0.333}], "energy_above_that_mixture_meV_per_atom": 19}, "structure": {"cell": {"a": 5.593, "b": 3.806, "c": 11.725}, "sites": [["Au", "4c", 0.0583, 0.25, 0.23], ["Au", "4c", 0.2503, 0.25, 0.8898], ["Sn", "4c", 0.2407, 0.25, 0.5684]], "relaxed_in": "r²SCAN", "before_relaxation": {"source": "a calculated one from the Alexandria database", "space_group": "Pnma", "cell": {"a": 5.797, "b": 3.749, "c": 11.751}, "sites": [["Au", "4c", 0.008, 0.25, 0.2466], ["Au", "4c", 0.2507, 0.25, 0.8932], ["Sn", "4c", 0.2483, 0.25, 0.5745]]}}, "notes_on_the_results": {"notes": ["DFT reaches this structure both by itself and after a learned potential has taken the relaxation's first steps. No distortion of lower symmetry was looked for, except any that an order of spins or orbitals brings, so the crystal may be unstable against one.", "Learned potentials relaxed some other structures of this formula and put them higher, and DFT didn't calculate them. The nearest are in space groups Pbcn and Fd-3m, and are estimated to lie about 60 and 120 meV per atom higher.", "The relaxed crystal is itself among the listed phases, one from Alexandria.", "No lower state came from starting with parallel spins."]}, "run_times": {"relaxation_and_ground_state": ["The learned potential PET-MAD, first guess at the structure, which DFT may not use (12 atoms): 10 s on 4 vCPUs (AMD EPYC).", "r²SCAN single point, 6 runs (12 atoms): from 20 s (140 k-points, light settings) to 47 s (324 k-points) on 4 vCPUs (Intel Xeon), summing to 3.5 min.", "r²SCAN relaxation, 3 runs (12 atoms): from 27 s (160 k-points, 9 steps) to 37 s (324 k-points, 5 steps) on 16 vCPUs (Intel Xeon), summing to 94 s.", "r²SCAN relaxation (12 atoms, 64 k-points, 5 steps): 27 s on 4 vCPUs (Intel Xeon).", "r²SCAN single point with band energies (12 atoms, 180 k-points, bands at 179 k-points): 18 s on 16 vCPUs (Intel Xeon).", "r²SCAN single point with density of states (12 atoms, 72 k-points, 576-point k-mesh for the density of states): 11 s on 16 vCPUs (Intel Xeon).", "r²SCAN+SOC single point with density of states (12 atoms, 72 k-points, 576-point k-mesh for the density of states): 44 s on 16 vCPUs (Intel Xeon).", "Together these used 61 vCPU-minutes."]}}